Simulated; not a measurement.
{"material": "Al₀.₈₁₂₅Ga₀.₁₈₇₅N/AlN on AlN(0001)", "family": "junctions of wurtzite nitrides and oxides", "design": {"substrate": "AlN", "face": "0001", "first": "Al0.8125Ga0.1875N", "second": "AlN"}, "junction": "Al₀.₈₁₂₅Ga₀.₁₈₇₅N/AlN on AlN(0001)", "substrate": "AlN", "face": "0001", "method": "VASP. Each layer is strained to the substrate's lattice and relaxed in r²SCAN+rVV10. Its band edges are HSE06's, plus the shift that spin–orbit coupling gives the valence edge in r²SCAN. A superlattice of the two, relaxed in r²SCAN, lines them up. An alloy's conduction edge is the centre of its lowest unfolded valley.", "check_against_measurements": {"summary": "Against ten measured wurtzite junctions, all with GaN or ZnO as one side, changes in the barrier for holes were worse than predicting none. That comes from ScAlN on GaN, which missed a second-hand value (Jin et al., 2020, as quoted by Lonergan et al., 2026) by 0.79 eV. Our DFT code gives the same barrier within 0.01, and the cause is unchecked. Scandium was left out of these rules after that was seen. The other nine missed by 0.07 on average, where their measured barriers average only 0.11 and none is over 0.25, so they miss the bar too. Of four barriers for electrons, two came out at about half the measured value, and one at over twice it. Larger barriers are unchecked, and the gaps weren't scored.", "properties": {"barrier for electrons": {"bar": "missed, with only four measured junctions against the six needed, which were 0.18 eV off on barriers that average 0.33", "least_change_taken_as_resolved": "0.35 eV"}, "barrier for holes": {"bar": "missed, with an error in a change of 0.25 eV, or 0.09 without one junction with scandium, where predicting no change has 0.17 and the bar is half of that", "least_change_taken_as_resolved": "0.35 eV"}}, "failed": {"barrier for holes, counting one junction with scandium, which was then left out of the family": "an error in a change of 0.25 eV, against a bar of 0.09 and 0.17 for predicting no change"}}, "limits": "The atoms are at rest and the interfaces abrupt. Each layer is taken as coherent and uniform, whether or not it could be grown so. This method's gaps are mostly too small, by up to about 0.3 eV in cubic III–V compounds, 0.5 in cubic II–VI ones and 0.9 in ZnO, so it can close a narrow gap that is really open. On this polar face the layers' polarisation gives them fields. The barriers are the steps at the interfaces, without those. An alloy's small cell can split its top valence bands without any strain, which lifts its valence edge. The small cell also mixes the valleys, so the conduction edge can lie 0.3 eV above the cell's lowest level, and is then uncertain by about 0.1. The line-up is the mean over two cuts of the alloy's cell, of which the first is shown.", "definition": "A barrier is the step in energy that a carrier meets in passing from the first layer into the second, as the mean of the superlattice's two interfaces. For electrons it is the second layer's conduction edge less the first's, and for holes the first layer's valence edge less the second's.", "barriers_eV": {"HSE06": {"electrons": 0.368, "holes": 0.086}, "HSE06 with spin–orbit coupling": {"electrons": 0.368, "holes": 0.089}}, "alignment_as_calculated": "of type I, with both carriers in the first layer, though its smaller barrier is near enough to zero for the method's error to change the type", "fields_along_0001_in_the_superlattices_layers_MV_per_cm": [-1.5, 1.3], "first_layer": {"material": "Al0.8125Ga0.1875N", "cell": "one special quasirandom structure of 32 atoms", "unstrained_a_by_Vegards_law_A": 3.117, "mean_strain_in_plane_percent": -0.48, "strain_along_growth_axis_percent": 0.36, "mean_tensile_stress_in_plane_GPa": -2.2, "mean_bond_lengths_A": {"Al–N": 1.886, "Ga–N": 1.936}, "band_gap_eV": {"HSE06": 5.183, "HSE06 with spin–orbit coupling": 5.18}, "HSE06_valleys_above_conduction_edge_eV": {"Γ": [0.0], "U": [0.96, 0.95, 0.95], "K": [1.15], "M": [1.86, 1.8, 1.8]}, "r2SCAN_splitting_of_top_two_valence_bands_by_strain_and_the_cells_low_symmetry_eV": 0.014, "structure_before_relaxing": {"cell_A": [[6.204, 0.0, 0.0], [-3.102, 5.373, 0.0], [0.0, 0.0, 10.049]], "symbols": ["Al", "N", "Al", "N", "Al", "N", "Al", "N", "Al", "N", "Al", "N", "Al", "N", "Ga", "N", "Ga", "N", "Al", "N", "Al", "N", "Al", "N", "Ga", "N", "Al", "N", "Al", "N", "Al", "N"], "positions_A": [[-0.0, 1.791, 1.256], [-0.0, 1.791, 3.14], [1.551, 0.895, 3.768], [1.551, 0.895, 0.628], [-0.0, 1.791, 6.281], [-0.0, 1.791, 8.165], [1.551, 0.895, 8.793], [1.551, 0.895, 5.653], [-1.551, 4.477, 1.256], [-1.551, 4.477, 3.14], [-0.0, 3.582, 3.768], [-0.0, 3.582, 0.628], [-1.551, 4.477, 6.281], [-1.551, 4.477, 8.165], [-0.0, 3.582, 8.793], [-0.0, 3.582, 5.653], [3.102, 1.791, 1.256], [3.102, 1.791, 3.14], [4.653, 0.895, 3.768], [4.653, 0.895, 0.628], [3.102, 1.791, 6.281], [3.102, 1.791, 8.165], [4.653, 0.895, 8.793], [4.653, 0.895, 5.653], [1.551, 4.477, 1.256], [1.551, 4.477, 3.14], [3.102, 3.582, 3.768], [3.102, 3.582, 0.628], [1.551, 4.477, 6.281], [1.551, 4.477, 8.165], [3.102, 3.582, 8.793], [3.102, 3.582, 5.653]]}, "structure_after_relaxing": {"cell_A": [[6.204, 0.0, 0.0], [-3.102, 5.373, 0.0], [0.0, 0.0, 10.056]], "symbols": ["Al", "N", "Al", "N", "Al", "N", "Al", "N", "Al", "N", "Al", "N", "Al", "N", "Ga", "N", "Ga", "N", "Al", "N", "Al", "N", "Al", "N", "Ga", "N", "Al", "N", "Al", "N", "Al", "N"], "positions_A": [[0.002, 1.785, 1.258], [-0.001, 1.787, 3.159], [1.547, 0.893, 3.771], [1.517, 0.876, 0.622], [0.001, 1.789, 6.264], [0.003, 1.753, 8.15], [1.548, 0.894, 8.776], [1.551, 0.895, 5.663], [-1.556, 4.482, 1.258], [-1.555, 4.479, 3.159], [-0.006, 3.578, 3.767], [-0.032, 3.563, 0.682], [-1.552, 4.479, 6.264], [-1.583, 4.499, 8.15], [-0.003, 3.58, 8.783], [-0.003, 3.58, 5.667], [3.103, 1.792, 1.252], [3.103, 1.791, 3.209], [4.657, 0.9, 3.784], [4.688, 0.916, 0.598], [3.1, 1.79, 6.272], [3.098, 1.789, 8.176], [4.654, 0.897, 8.762], [4.652, 0.899, 5.674], [1.559, 4.482, 1.266], [1.554, 4.479, 3.22], [3.108, 3.583, 3.784], [3.137, 3.602, 0.598], [1.551, 4.477, 6.26], [1.581, 4.495, 8.153], [3.104, 3.582, 8.762], [3.104, 3.58, 5.674]]}}, "second_layer": {"material": "AlN", "cell": "four atoms", "unstrained_a_by_Vegards_law_A": 3.102, "mean_strain_in_plane_percent": 0.0, "strain_along_growth_axis_percent": 0.0, "mean_tensile_stress_in_plane_GPa": 0.0, "mean_bond_lengths_A": {"Al–N": 1.888}, "band_gap_eV": {"HSE06": 5.637, "HSE06 with spin–orbit coupling": 5.636}, "HSE06_valleys_above_conduction_edge_eV": {"Γ": [-0.0], "U": [0.67, 0.67, 0.67], "K": [0.71], "M": [1.55, 1.55, 1.55]}, "r2SCAN_splitting_of_top_two_valence_bands_eV": 0.223, "structure_before_relaxing": {"cell_A": [[3.102, 0.0, 0.0], [-1.551, 2.686, 0.0], [0.0, 0.0, 4.97]], "symbols": ["Al", "N", "Al", "N"], "positions_A": [[-0.0, 1.791, 1.242], [-0.0, 1.791, 3.106], [1.551, 0.895, 3.728], [1.551, 0.895, 0.621]]}, "structure_after_relaxing": {"cell_A": [[3.102, 0.0, 0.0], [-1.551, 2.686, 0.0], [0.0, 0.0, 4.97]], "symbols": ["Al", "N", "Al", "N"], "positions_A": [[0.0, 1.791, 1.226], [-0.0, 1.791, 3.123], [1.551, 0.895, 3.711], [1.551, 0.895, 0.638]]}}, "superlattice_before_relaxing": {"cell_A": [[6.204, 0.0, 0.0], [-3.102, 5.373, 0.0], [0.0, 0.0, 29.994]], "symbols": ["Al", "N", "Al", "N", "Al", "N", "Al", "N", "Al", "N", "Al", "N", "Al", "N", "Ga", "N", "Ga", "N", "Al", "N", "Al", "N", "Al", "N", "Ga", "N", "Al", "N", "Al", "N", "Al", "N", "Al", "N", "Al", "N", "Al", "N", "Al", "N", "Ga", "N", "Al", "N", "Ga", "N", "Al", "N", "Al", "N", "Al", "N", "Al", "N", "Al", "N", "Al", "N", "Al", "N", "Al", "N", "Al", "N", "Al", "N", "Al", "N", "Al", "N", "Al", "N", "Al", "N", "Al", "N", "Al", "N", "Al", "N", "Al", "N", "Al", "N", "Al", "N", "Al", "N", "Al", "N", "Al", "N", "Al", "N", "Al", "N"], "positions_A": [[0.002, 1.785, 1.258], [-0.001, 1.787, 3.159], [1.547, 0.893, 3.771], [1.517, 0.876, 0.622], [0.001, 1.789, 6.264], [0.003, 1.753, 8.15], [1.548, 0.894, 8.776], [1.551, 0.895, 5.663], [-1.556, 4.482, 1.258], [-1.555, 4.479, 3.159], [-0.006, 3.578, 3.767], [-0.032, 3.563, 0.682], [-1.552, 4.479, 6.264], [-1.583, 4.499, 8.15], [-0.003, 3.58, 8.783], [-0.003, 3.58, 5.667], [3.103, 1.792, 1.252], [3.103, 1.791, 3.209], [4.657, 0.9, 3.784], [4.688, 0.916, 0.598], [3.1, 1.79, 6.272], [3.098, 1.789, 8.176], [4.654, 0.897, 8.762], [4.652, 0.899, 5.674], [1.559, 4.482, 1.266], [1.554, 4.479, 3.22], [3.108, 3.583, 3.784], [3.137, 3.602, 0.598], [1.551, 4.477, 6.26], [1.581, 4.495, 8.153], [3.104, 3.582, 8.762], [3.104, 3.58, 5.674], [0.002, 1.785, 11.313], [-0.001, 1.787, 13.215], [1.547, 0.893, 13.826], [1.517, 0.876, 10.678], [-1.556, 4.482, 11.313], [-1.555, 4.479, 13.215], [-0.006, 3.578, 13.823], [-0.032, 3.563, 10.737], [3.103, 1.792, 11.307], [3.103, 1.791, 13.265], [4.657, 0.9, 13.84], [4.688, 0.916, 10.654], [1.559, 4.482, 11.321], [1.554, 4.479, 13.276], [3.108, 3.583, 13.84], [3.137, 3.602, 10.654], [-0.0, 1.791, 16.31], [-0.0, 1.791, 18.207], [1.551, 0.895, 18.795], [1.551, 0.895, 15.722], [-0.0, 1.791, 21.28], [-0.0, 1.791, 23.177], [1.551, 0.895, 23.765], [1.551, 0.895, 20.692], [-0.0, 1.791, 26.25], [-0.0, 1.791, 28.147], [1.551, 0.895, 28.735], [1.551, 0.895, 25.662], [-1.551, 4.477, 16.31], [-1.551, 4.477, 18.207], [-0.0, 3.582, 18.795], [-0.0, 3.582, 15.722], [-1.551, 4.477, 21.28], [-1.551, 4.477, 23.177], [-0.0, 3.582, 23.765], [-0.0, 3.582, 20.692], [-1.551, 4.477, 26.25], [-1.551, 4.477, 28.147], [-0.0, 3.582, 28.735], [-0.0, 3.582, 25.662], [3.102, 1.791, 16.31], [3.102, 1.791, 18.207], [4.653, 0.895, 18.795], [4.653, 0.895, 15.722], [3.102, 1.791, 21.28], [3.102, 1.791, 23.177], [4.653, 0.895, 23.765], [4.653, 0.895, 20.692], [3.102, 1.791, 26.25], [3.102, 1.791, 28.147], [4.653, 0.895, 28.735], [4.653, 0.895, 25.662], [1.551, 4.477, 16.31], [1.551, 4.477, 18.207], [3.102, 3.582, 18.795], [3.102, 3.582, 15.722], [1.551, 4.477, 21.28], [1.551, 4.477, 23.177], [3.102, 3.582, 23.765], [3.102, 3.582, 20.692], [1.551, 4.477, 26.25], [1.551, 4.477, 28.147], [3.102, 3.582, 28.735], [3.102, 3.582, 25.662]]}, "superlattice_after_relaxing": {"cell_A": [[6.204, 0.0, 0.0], [-3.102, 5.373, 0.0], [0.0, 0.0, 29.994]], "symbols": ["Al", "N", "Al", "N", "Al", "N", "Al", "N", "Al", "N", "Al", "N", "Al", "N", "Ga", "N", "Ga", "N", "Al", "N", "Al", "N", "Al", "N", "Ga", "N", "Al", "N", "Al", "N", "Al", "N", "Al", "N", "Al", "N", "Al", "N", "Al", "N", "Ga", "N", "Al", "N", "Ga", "N", "Al", "N", "Al", "N", "Al", "N", "Al", "N", "Al", "N", "Al", "N", "Al", "N", "Al", "N", "Al", "N", "Al", "N", "Al", "N", "Al", "N", "Al", "N", "Al", "N", "Al", "N", "Al", "N", "Al", "N", "Al", "N", "Al", "N", "Al", "N", "Al", "N", "Al", "N", "Al", "N", "Al", "N", "Al", "N"], "positions_A": [[0.001, 1.792, 1.259], [-0.0, 1.791, 3.164], [1.547, 0.893, 3.772], [1.516, 0.875, 0.641], [0.002, 1.789, 6.264], [0.004, 1.753, 8.152], [1.55, 0.895, 8.774], [1.551, 0.895, 5.667], [-1.55, 4.478, 1.259], [-1.551, 4.477, 3.164], [-0.005, 3.579, 3.776], [-0.035, 3.562, 0.641], [-1.551, 4.48, 6.264], [-1.582, 4.5, 8.152], [-0.002, 3.581, 8.781], [-0.002, 3.581, 5.675], [3.102, 1.791, 1.266], [3.103, 1.792, 3.222], [4.659, 0.9, 3.786], [4.688, 0.915, 0.62], [3.1, 1.79, 6.271], [3.1, 1.79, 8.176], [4.655, 0.898, 8.761], [4.654, 0.899, 5.678], [1.55, 4.477, 1.267], [1.552, 4.478, 3.226], [3.109, 3.584, 3.786], [3.136, 3.602, 0.62], [1.553, 4.478, 6.261], [1.583, 4.496, 8.156], [3.105, 3.583, 8.761], [3.105, 3.581, 5.678], [0.003, 1.785, 11.31], [0.0, 1.787, 13.213], [1.546, 0.893, 13.824], [1.519, 0.877, 10.678], [-1.554, 4.483, 11.31], [-1.554, 4.479, 13.213], [-0.005, 3.579, 13.817], [-0.031, 3.564, 10.738], [3.104, 1.792, 11.308], [3.104, 1.792, 13.269], [4.66, 0.9, 13.836], [4.689, 0.917, 10.654], [1.56, 4.483, 11.318], [1.555, 4.48, 13.275], [3.109, 3.585, 13.836], [3.139, 3.603, 10.654], [0.001, 1.792, 16.315], [0.001, 1.791, 18.207], [1.551, 0.896, 18.798], [1.549, 0.894, 15.72], [-0.001, 1.79, 21.28], [-0.002, 1.79, 23.173], [1.55, 0.895, 23.762], [1.55, 0.895, 20.69], [-0.0, 1.791, 26.245], [0.001, 1.792, 28.137], [1.547, 0.893, 28.735], [1.55, 0.895, 25.655], [-1.549, 4.478, 16.315], [-1.55, 4.478, 18.207], [0.0, 3.582, 18.798], [-0.003, 3.58, 15.715], [-1.552, 4.477, 21.28], [-1.553, 4.476, 23.173], [-0.001, 3.581, 23.762], [-0.0, 3.582, 20.69], [-1.551, 4.477, 26.245], [-1.55, 4.478, 28.137], [-0.004, 3.579, 28.735], [-0.001, 3.581, 25.654], [3.102, 1.791, 16.311], [3.101, 1.79, 18.205], [4.652, 0.895, 18.795], [4.656, 0.898, 15.727], [3.102, 1.791, 21.28], [3.101, 1.791, 23.174], [4.652, 0.895, 23.765], [4.652, 0.895, 20.688], [3.099, 1.789, 26.25], [3.099, 1.789, 28.145], [4.655, 0.896, 28.726], [4.651, 0.894, 25.659], [1.55, 4.477, 16.308], [1.55, 4.477, 18.203], [3.101, 3.582, 18.795], [3.106, 3.583, 15.727], [1.551, 4.477, 21.28], [1.55, 4.477, 23.173], [3.101, 3.581, 23.765], [3.101, 3.581, 20.688], [1.548, 4.476, 26.249], [1.547, 4.475, 28.145], [3.104, 3.583, 28.726], [3.1, 3.581, 25.659]]}, "run_times": ["r²SCAN+rVV10 relaxation of a strained layer in VASP, 2 runs (4 to 32 atoms): 98 to 638 s each on 16 vCPUs (AMD EPYC, Intel Xeon).", "r²SCAN and HSE06 levels of a strained layer in VASP, 2 runs (4 to 32 atoms): 66 to 1,143 s each on 16 vCPUs (AMD EPYC).", "r²SCAN levels of a strained layer, without and with spin–orbit coupling, in VASP, 2 runs (4 to 32 atoms): 37 to 364 s each on 16 vCPUs (AMD EPYC, Intel Xeon).", "r²SCAN relaxation of the superlattice in VASP, 2 runs (96 atoms): 740 to 1,261 s each on 60 vCPUs (AMD EPYC)."]}